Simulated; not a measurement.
{"molecule": "GeCl3(hfac)", "what": "The cross section and rate for the ionisation of trichloro(hexafluoroacetylacetonato)germane by electrons, with its polarisability, in the gas", "formula": "C5HCl3F6GeO2", "ligands": {"hfac": "hexafluoroacetylacetonato"}, "about": "Each species is calculated as one molecule in vacuum, in its lowest form found. Molecules are chosen to fill series, and some have never been made.", "series": ["The ions of MCl3(hfac), in the gas", "The ions of GeCl3X, in the gas"], "method": {"structure": "The lowest form found of the neutral, a singlet, from starts that the learned potential OrbMol-v2 proposed. It was relaxed in ωB97X-D3(BJ), in PySCF.", "cross_section": "The binary-encounter-Bethe (BEB) model of Kim and Rudd (Phys. Rev. A 50, 3954), a formula with no fitted constant, on the binding and kinetic energies of Hartree–Fock orbitals from PySCF 2.15.1. Those are in def2-TZVP. The level with the largest share (93%) of the orbital that ωB97X-D3(BJ)'s ion lacks is moved to ωB97M-V's vertical ionisation energy, as is any that lies above that, and the others keep Hartree–Fock's energies, which are often too deep. The rates depend strongly on those levels, so they're rougher than the peak. It's the total over all the ions that a collision gives, but leaves out excitation followed by autoionisation. Orbitals of like energies are listed together. Atoms beyond Ne have that basis uncontracted, and SBKJC core potentials, after Huo and Kim (Chem. Phys. Lett. 319, 576). Ionisation from those cores is left out.", "on_G₀W₀'s_levels": "The same sum, on ωB97X-D3(BJ)'s orbitals in that basis, with their binding energies from PySCF's G₀W₀ (density-fitted, by analytic continuation), and with no level moved. Each estimates a band of the photoelectron spectrum, without spin–orbit coupling, though beyond about 20 eV a real band often breaks up into satellites. Levels that DFT puts deeper than 40 eV only keep DFT's energies, and are marked so. A level's make-up is Löwdin's, in the free atoms' orbitals.", "dipole_and_polarisability": "ωB97M-V without its VV10 term, in PySCF, with all electrons in x2c-TZVPPall and diffuse functions. The polarisability is the electronic part alone, from the dipole in small static fields."}, "checks_against_measurements": ["On 13 measured peak cross sections of main-group molecules (etchants, CO2 and halides of Si, Ga, Ge and Sn), BEB on Hartree–Fock's levels is off by a mean of 1.54 Å² (20.6%), and it misses the limits that were set beforehand (20% in values, 50% in their differences, and 85% of those with the right sign). Its mean signed error is -9.8%, and its largest is 3.71 Å². Its differences between related molecules are 38% off, and 10 of the 11 that are clearly not zero have the right sign. On those 13, BEB on G₀W₀'s levels is off by 22.7%, and misses the limits too. On 7 more (alcohols, oxides of nitrogen and C2H2), which are too few to judge, the two are off by 12.5% and 20.6%, or 16.1% and 19.5% with a rough value for SiMe4.", "The rates, and the cross sections away from the peak, aren't checked.", "On 240 measured photoelectron bands up to 20 eV, of 50 small closed-shell molecules with no metal (matched in order), G₀W₀ is off by a mean of 0.24 eV (1.6%) and at most 1.0 eV, which passes the limit of 3% that was set beforehand. On 58 measured first bands of closed shells, many with heavy atoms, G₀W₀ is off by a mean of 0.15 eV (1.3%) and at most 0.5 eV, which passes the limit of 3% that was set beforehand. Radicals' aren't checked.", "On 16 measured polarisabilities (of hydrides, halides, three metallocenes and OsO4), ωB97M-V is off by a mean of 0.31 Å³ (3.6%), which passes the limit of 6% that was set beforehand, as do its trends. It had no case like this one, so this counts as unchecked."], "vertical_ionisation_energy_eV": {"ωB97M-V": 10.65, "PBE0-D3(BJ)": 10.44, "r²SCAN-D4": 10.08, "B2GP-PLYP-D3(BJ)": 10.81}, "Hartree–Fock_orbitals_[binding_eV,kinetic_eV,electrons]": [[11.5, 39.5, 2, "moved to the ionisation energy"], [13.0, 26.3, 2], [13.2, 43.8, 4], [13.5, 25.3, 2], [13.9, 23.9, 2], [13.9, 26.9, 4], [14.8, 42.8, 2], [15.6, 27.2, 2], [15.9, 43.7, 2], [16.4, 43.3, 2], [17.1, 56.7, 2], [17.6, 64.9, 2], [17.7, 49.9, 2], [18.4, 94.5, 4], [18.7, 65.7, 2], [18.8, 88.7, 6], [18.9, 76.1, 2], [19.3, 63.1, 2], [20.0, 76.0, 4], [20.0, 82.0, 4], [20.3, 60.7, 2], [21.6, 62.9, 2], [22.6, 55.8, 2], [23.2, 73.5, 8], [24.3, 59.9, 2], [25.3, 67.9, 2], [27.5, 69.0, 2], [28.8, 62.7, 2], [30.3, 15.4, 4], [30.9, 44.4, 2], [31.6, 17.1, 2], [39.6, 70.8, 4], [45.2, 105.0, 8], [47.8, 91.1, 4], [309.2, 435.9, 6], [314.1, 436.5, 4], [561.3, 794.4, 4], [717.4, 1013.4, 12]], "BEB_cross_section_Å²": {"12 eV": 0.136, "15 eV": 1.12, "20 eV": 4.76, "30 eV": 12.5, "50 eV": 20.9, "70 eV": 24.0, "100 eV": 24.9, "200 eV": 21.6, "500 eV": 13.6, "1000 eV": 8.51}, "its_peak": {"eV": 96, "Å²": 24.9}, "BEB_rate_coefficient_for_Maxwellian_electrons_m³_per_s": {"kT = 2 eV": {"value": 1.7e-16, "with_the_methods'_highest_and_lowest_ionisation_energies": [1.7e-16, 2e-16]}, "kT = 3 eV": {"value": 2e-15, "with_the_methods'_highest_and_lowest_ionisation_energies": [1.9e-15, 2.2e-15]}, "kT = 5 eV": {"value": 1.8e-14, "with_the_methods'_highest_and_lowest_ionisation_energies": [1.8e-14, 1.8e-14]}, "kT = 10 eV": {"value": 1.2e-13, "with_the_methods'_highest_and_lowest_ionisation_energies": [1.2e-13, 1.2e-13]}}, "on_G₀W₀'s_levels": {"G₀W₀_levels_[binding_eV,kinetic_eV,electrons,make-up]": [[10.9, 46.5, 2, "56% C 2p, 34% O 2p"], [11.3, 66.5, 2, "61% O 2p, 22% C 2p"], [12.2, 25.4, 2, "99% Cl 3p"], [12.4, 29.6, 2, "89% Cl 3p"], [12.7, 25.3, 2, "97% Cl 3p"], [12.9, 32.5, 4, "78% Cl 3p"], [13.0, 26.4, 2, "92% Cl 3p"], [13.3, 38.8, 2, "57% Cl 3p, 24% O 2p"], [14.6, 42.1, 4, "45% Cl 3p"], [15.3, 62.9, 2, "41% F 2p, 24% O 2p"], [15.4, 71.6, 4, "52% F 2p"], [15.6, 84.9, 2, "81% F 2p"], [15.8, 94.4, 2, "96% F 2p"], [16.0, 81.4, 2, "78% F 2p"], [16.3, 87.0, 4, "87% F 2p"], [16.4, 79.2, 2, "74% F 2p"], [16.7, 68.0, 4, "57% F 2p"], [17.3, 57.7, 2, "42% O 2p"], [17.3, 66.9, 4, "62% F 2p"], [17.4, 83.0, 4, "94% F 2p"], [18.1, 38.3, 2, "20% Cl 3p"], [18.9, 60.2, 2, "42% C 2p, 34% F 2p"], [20.7, 54.0, 2, "34% F 2p, 30% C 2p"], [20.7, 74.1, 8, "68% F 2p"], [21.5, 58.5, 2, "36% F 2p, 30% C 2p"], [22.6, 70.5, 2, "45% F 2p"], [24.2, 70.6, 2, "34% F 2p, 22% C 2s"], [25.1, 62.7, 2, "31% C 2p, 27% C 2s"], [25.7, 17.5, 2, "80% Cl 3s"], [26.0, 22.1, 2, "67% Cl 3s"], [26.2, 39.6, 2, "33% C 2s, 28% Cl 3s"], [27.0, 14.6, 2, "69% Cl 3s"], [33.5, 71.3, 4, "57% O 2s"], [38.7, 105.4, 8, "82% F 2s"], [40.2, 89.4, 4, "68% F 2s, 21% C 2s", "DFT's"], [282.8, 435.4, 6, "99% C 1s", "DFT's"], [287.2, 435.9, 4, "100% C 1s", "DFT's"], [524.7, 793.8, 4, "100% O 1s", "DFT's"], [675.4, 1012.8, 12, "100% F 1s", "DFT's"]], "BEB_cross_section_Å²": {"12 eV": 0.132, "15 eV": 1.84, "20 eV": 6.87, "30 eV": 16.1, "50 eV": 25.5, "70 eV": 28.6, "100 eV": 29.3, "200 eV": 25.0, "500 eV": 15.6, "1000 eV": 9.72}, "its_peak": {"eV": 92, "Å²": 29.3}, "BEB_rate_coefficient_for_Maxwellian_electrons_m³_per_s": {"kT = 2 eV": 2.6e-16, "kT = 3 eV": 2.9e-15, "kT = 5 eV": 2.4e-14, "kT = 10 eV": 1.6e-13}, "agreement": "Its first level, at 10.93 eV, is 3% above ωB97M-V's vertical ionisation energy. Its peak is 18% above that on Hartree–Fock's levels, and its rate at kT = 3 eV is 46% above theirs."}, "in_ωB97M-V": {"dipole_moment_D": 0.62, "mean_polarisability_Å³": 20.9}, "atoms_in_ωB97X-D3(BJ)_Å": "Ge 0.000 0.000 0.000; Cl 1.288 0.694 1.512; Cl 0.294 1.195 -1.714; Cl -2.040 0.039 0.462; F 1.981 -3.235 -2.229; C 2.549 -2.616 -1.184; F 3.049 -1.446 -1.615; F 3.568 -3.371 -0.752; C 1.514 -2.360 -0.086; O 0.498 -1.626 -0.541; C 1.650 -2.890 1.145; C 0.637 -2.704 2.190; C 0.821 -3.600 3.446; F 0.797 -4.898 3.091; F 2.019 -3.350 4.010; F -0.129 -3.386 4.349; O -0.299 -1.939 2.137; H 2.517 -3.516 1.353", "run_times": ["ωB97X-D3(BJ) relaxations of a neutral species, with its vibrations, and its single points in four functionals and with spin–orbit coupling, and its ions at that structure, its Hartree–Fock orbitals and its dipole in small fields, in PySCF (18 atoms): 4,125 s on 16 vCPUs (AMD EPYC).", "ωB97X-D3(BJ) single points of a neutral and its cation, with the neutral's Hartree–Fock orbitals and G0W0 levels, in PySCF (18 atoms): 1,064 s on 32 vCPUs (AMD EPYC)."]}